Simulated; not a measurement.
{"material": "amorphous Ga₀.₇Al₀.₃O₁.₅ on Ge", "family": "amorphous insulators on silicon, germanium and other cubic channels", "design": {"channel": "Ge", "host": "Ga", "guest": "Al", "share": 0.3, "nitrogen": 0}, "what": "one cell of amorphous Ga₀.₇Al₀.₃O₁.₅", "formula": "Al15Ga35O75", "method": "Quenched from the melt with the learned potential PET-MAD, which also gave the vibrations, and relaxed with its cell in r²SCAN (our DFT code). The gap with vibrations is from one snapshot, so its difference from the gap at rest is noisy. A gap is at Γ. It passes over one filled level for every 20 anions, and up to as many empty ones that are spread over fewer than ten atoms. The optical permittivity is from r²SCAN in VASP.", "check_against_measurements": {"summary": "This method failed its check, against internal photoemission from one group on 12 channels and photoemission from seven groups on silicon. Between channels, a change in the insulator's conduction edge over the channel's valence edge was 0.68 eV off (root mean square), where 0.5 was allowed and predicting no change gives 0.70. A change of insulator was 0.69 eV off for electrons, against 0.64, and 0.87 for holes, against 0.92. Without silica, both were about twice as far off as predicting no change. Against internal photoemission, the conduction edges of insulators other than silica lay 0.5 eV too low on silicon, on average, and 0.5 eV too high on germanium. Barriers for holes were 0.7 eV too high on average, and Al₂O₃'s and HfO₂'s on silicon 0.9 to 2.3 eV too high. Nine of the alloy channels weren't compared, SiGe among them. The channel's gap, which the barrier for electrons subtracts, is unchecked, as are the density, the permittivity and the bonds.", "properties": {}}, "caveats": ["By our own rule, a cell is partly crystallised if its cations' strongest Bragg peak is over half a perfect crystal's. Glassy ones have 0.15 to 0.4 of it, and some lie between.", "The hybrid's gaps of these glasses can miss those of real films by about 2 eV either way. Silica's is 9.9 eV against a measured 8.9 (Afanas'ev and Stesmans, 2000)."], "quench_ps": 15.0, "partly_crystallised": false, "density_g_cm3": 4.338, "optical_permittivity_zz": 3.157, "gap_ev": {"r2scan": 2.748, "hse06": 3.894, "dielectric_dependent_pbe0": 5.307, "dielectric_dependent_pbe0_with_vibrations": 5.206}, "cations": {"Al": {"anions_around": 4.267, "median_bond_angstrom": 1.789}, "Ga": {"anions_around": 4.429, "median_bond_angstrom": 1.88}}, "largest_force_left_ev_angstrom": 0.026, "structure_from_learned_potential": {"lattice_angstrom": [[11.571, 0.0, 0.0], [0.0, 11.571, 0.0], [0.0, 0.0, 11.571]], "sites_fractional": [["Al", 0.4422, 0.943, 0.4053], ["O", 0.757, 0.3562, 0.6662], ["O", 0.4408, 0.6166, 0.4088], ["O", 0.8804, 0.4231, 0.3885], ["Ga", 0.6256, 0.1332, 0.469], ["O", 0.3099, 0.8617, 0.3946], ["O", 0.2663, 0.445, 0.6337], ["Al", 0.1483, 0.6588, 0.4577], ["O", 0.0028, 0.3681, 0.7787], ["Ga", 0.8816, 0.7761, 0.2529], ["Ga", 0.0678, 0.4001, 0.9269], ["O", 0.8629, 0.321, 0.1706], ["O", 0.132, 0.4627, 0.0928], ["Al", 0.0271, 0.4079, 0.4404], ["O", 0.2272, 0.2195, 0.6144], ["Ga", 0.1571, 0.1609, 0.0587], ["O", 0.9317, 0.9418, 0.547], ["O", 0.8272, 0.0455, 0.7097], ["O", 0.9805, 0.9394, 0.8144], ["O", 0.676, 0.9567, 0.9368], ["O", 0.0969, 0.0208, 0.0011], ["Ga", 0.9883, 0.6367, 0.752], ["O", 0.1065, 0.3245, 0.3347], ["Ga", 0.5088, 0.9815, 0.935], ["O", 0.8516, 0.1101, 0.9409], ["Ga", 0.7597, 0.9203, 0.0711], ["O", 0.0303, 0.2481, 0.985], ["O", 0.3519, 0.4433, 0.2399], ["Ga", 0.4584, 0.3317, 0.3177], ["O", 0.2499, 0.702, 0.5679], ["Al", 0.3427, 0.2664, 0.8717], ["Ga", 0.0246, 0.9688, 0.1437], ["O", 0.7061, 0.1948, 0.3451], ["Al", 0.9438, 0.7914, 0.524], ["Ga", 0.8065, 0.5636, 0.3729], ["O", 0.4228, 0.8525, 0.9811], ["Ga", 0.199, 0.6711, 0.9237], ["Ga", 0.8692, 0.2369, 0.0341], ["O", 0.6934, 0.5606, 0.0157], ["O", 0.2877, 0.157, 0.9609], ["Ga", 0.8264, 0.289, 0.3235], ["Ga", 0.2554, 0.4968, 0.7745], ["Ga", 0.0041, 0.0826, 0.8867], ["O", 0.4949, 0.0689, 0.0641], ["O", 0.2273, 0.367, 0.8686], ["Ga", 0.1927, 0.8113, 0.6822], ["O", 0.041, 0.7377, 0.6411], ["Al", 0.988, 0.0023, 0.6743], ["O", 0.9242, 0.1646, 0.3655], ["Ga", 0.2393, 0.072, 0.5639], ["O", 0.3857, 0.017, 0.5514], ["O", 0.7247, 0.0021, 0.4598], ["O", 0.1488, 0.959, 0.6346], ["O", 0.0628, 0.5433, 0.475], ["Ga", 0.3804, 0.7397, 0.4886], ["O", 0.3135, 0.7029, 0.1393], ["Ga", 0.7623, 0.9395, 0.6037], ["O", 0.4501, 0.0307, 0.7963], ["Al", 0.6052, 0.3001, 0.9197], ["O", 0.6226, 0.9703, 0.6843], ["O", 0.5916, 0.4275, 0.84], ["O", 0.1023, 0.7058, 0.0402], ["Al", 0.6662, 0.6481, 0.1395], ["O", 0.8043, 0.7779, 0.6095], ["Al", 0.7617, 0.6353, 0.6214], ["O", 0.0723, 0.7918, 0.4288], ["Ga", 0.1628, 0.7266, 0.1992], ["Al", 0.741, 0.0606, 0.8339], ["O", 0.1439, 0.8849, 0.2152], ["O", 0.503, 0.8372, 0.5099], ["O", 0.2221, 0.6397, 0.3232], ["O", 0.7186, 0.0278, 0.187], ["O", 0.5673, 0.7007, 0.8951], ["O", 0.0628, 0.1189, 0.1907], ["O", 0.9944, 0.328, 0.5658], ["O", 0.9274, 0.479, 0.0009], ["O", 0.1584, 0.7978, 0.8409], ["O", 0.4178, 0.2588, 0.7398], ["O", 0.1581, 0.0678, 0.4142], ["O", 0.5124, 0.4418, 0.5972], ["O", 0.5838, 0.4244, 0.3379], ["Ga", 0.4001, 0.2013, 0.0844], ["Ga", 0.8115, 0.0449, 0.3315], ["O", 0.0398, 0.1363, 0.7396], ["Ga", 0.5582, 0.0638, 0.216], ["Ga", 0.4283, 0.7444, 0.8548], ["Ga", 0.7886, 0.4489, 0.0862], ["O", 0.9958, 0.6666, 0.2176], ["O", 0.7327, 0.3199, 1.0], ["O", 0.8906, 0.5525, 0.6573], ["Ga", 0.1598, 0.9119, 0.3744], ["Ga", 0.439, 0.8042, 0.135], ["O", 0.5758, 0.1998, 0.5948], ["O", 0.3732, 0.8127, 0.7226], ["O", 0.6701, 0.5809, 0.7241], ["O", 0.5228, 0.6681, 0.179], ["O", 0.7629, 0.5543, 0.2185], ["O", 0.9169, 0.697, 0.8759], ["O", 0.9191, 0.8866, 0.0484], ["O", 0.3327, 0.6097, 0.8672], ["O", 0.4962, 0.2234, 0.2089], ["Al", 0.5273, 0.1453, 0.724], ["Ga", 0.3744, 0.3322, 0.5932], ["O", 0.9172, 0.932, 0.2731], ["O", 0.1118, 0.5574, 0.836], ["Ga", 0.9992, 0.8227, 0.9155], ["O", 0.7001, 0.5752, 0.4927], ["Al", 0.0734, 0.17, 0.3325], ["O", 0.8605, 0.7137, 0.3991], ["Ga", 0.0961, 0.2738, 0.6803], ["Al", 0.6314, 0.4295, 0.691], ["Ga", 0.0136, 0.5755, 0.0896], ["Al", 0.8969, 0.398, 0.6678], ["O", 0.7465, 0.7788, 0.1548], ["O", 0.3747, 0.294, 0.4423], ["O", 0.6337, 0.1739, 0.8358], ["O", 0.2559, 0.2413, 0.1596], ["O", 0.4792, 0.9113, 0.2431], ["Al", 0.6355, 0.5731, 0.8739], ["O", 0.4606, 0.2978, 0.9695], ["Ga", 0.5531, 0.5123, 0.4609], ["O", 0.5167, 0.0698, 0.373], ["Ga", 0.472, 0.9224, 0.6559], ["Ga", 0.2066, 0.3833, 0.2127], ["Ga", 0.3783, 0.6001, 0.2568]]}, "structure_after_r2scan": {"lattice_angstrom": [[11.453, 0.24, -0.005], [0.24, 11.784, -0.075], [-0.005, -0.075, 11.479]], "sites_fractional": [["Al", 0.4399, 0.939, 0.4042], ["O", 0.7627, 0.3568, 0.6717], ["O", 0.4455, 0.6143, 0.4033], ["O", 0.8785, 0.4251, 0.3907], ["Ga", 0.6164, 0.1319, 0.4679], ["O", 0.309, 0.8582, 0.3919], ["O", 0.2802, 0.4394, 0.6296], ["Al", 0.1488, 0.6568, 0.4542], ["O", 0.0041, 0.3669, 0.7835], ["Ga", 0.8832, 0.7834, 0.2564], ["Ga", 0.0696, 0.3967, 0.9322], ["O", 0.8546, 0.3224, 0.1743], ["O", 0.1326, 0.458, 0.0997], ["Al", 0.0278, 0.4091, 0.4411], ["O", 0.2239, 0.2113, 0.6199], ["Ga", 0.1593, 0.1605, 0.0624], ["O", 0.9256, 0.939, 0.549], ["O", 0.8188, 0.0376, 0.7171], ["O", 0.9841, 0.9396, 0.8177], ["O", 0.6759, 0.9585, 0.9384], ["O", 0.1053, 0.0215, 0.0032], ["Ga", 0.9885, 0.6383, 0.75], ["O", 0.108, 0.3212, 0.337], ["Ga", 0.5027, 0.9778, 0.936], ["O", 0.8555, 0.1086, 0.9511], ["Ga", 0.761, 0.9208, 0.0734], ["O", 0.031, 0.2483, 0.9878], ["O", 0.358, 0.4419, 0.236], ["Ga", 0.47, 0.3329, 0.3141], ["O", 0.2516, 0.6997, 0.5645], ["Al", 0.3433, 0.2665, 0.8711], ["Ga", 0.0273, 0.9714, 0.1432], ["O", 0.7017, 0.1962, 0.3497], ["Al", 0.9407, 0.7914, 0.5248], ["Ga", 0.8133, 0.5703, 0.3726], ["O", 0.4185, 0.8532, 0.9823], ["Ga", 0.1986, 0.6639, 0.9206], ["Ga", 0.8705, 0.2392, 0.037], ["O", 0.6934, 0.5628, 0.0148], ["O", 0.2865, 0.1626, 0.9591], ["Ga", 0.8139, 0.2959, 0.3293], ["Ga", 0.2587, 0.4922, 0.7699], ["Ga", 0.0093, 0.0795, 0.8889], ["O", 0.486, 0.0631, 0.067], ["O", 0.229, 0.3716, 0.8714], ["Ga", 0.1912, 0.8083, 0.6818], ["O", 0.0397, 0.7363, 0.6397], ["Al", 0.9817, 0.9988, 0.6767], ["O", 0.9202, 0.171, 0.3671], ["Ga", 0.2299, 0.0675, 0.5664], ["O", 0.3786, 0.0136, 0.5479], ["O", 0.7236, 0.0051, 0.4577], ["O", 0.1438, 0.9544, 0.6348], ["O", 0.0629, 0.5445, 0.464], ["Ga", 0.3816, 0.7376, 0.4837], ["O", 0.3151, 0.701, 0.1337], ["Ga", 0.7561, 0.9415, 0.6029], ["O", 0.4468, 0.0305, 0.798], ["Al", 0.605, 0.3035, 0.9151], ["O", 0.6078, 0.986, 0.6665], ["O", 0.5876, 0.432, 0.8396], ["O", 0.1013, 0.6965, 0.0393], ["Al", 0.6717, 0.6536, 0.1389], ["O", 0.7978, 0.7803, 0.6125], ["Al", 0.7589, 0.6399, 0.6229], ["O", 0.0708, 0.7908, 0.4281], ["Ga", 0.163, 0.7265, 0.196], ["Al", 0.7454, 0.0635, 0.848], ["O", 0.1443, 0.8823, 0.2143], ["O", 0.5014, 0.833, 0.5101], ["O", 0.2252, 0.6395, 0.3192], ["O", 0.7167, 0.0274, 0.1888], ["O", 0.5665, 0.7054, 0.8906], ["O", 0.0617, 0.1191, 0.1917], ["O", 0.9975, 0.3339, 0.5675], ["O", 0.9301, 0.4812, 0.0033], ["O", 0.1584, 0.7925, 0.8422], ["O", 0.4215, 0.2556, 0.7413], ["O", 0.1506, 0.0638, 0.4155], ["O", 0.5216, 0.443, 0.5918], ["O", 0.5979, 0.42, 0.3343], ["Ga", 0.4026, 0.2029, 0.0843], ["Ga", 0.8117, 0.0524, 0.3333], ["O", 0.0277, 0.1337, 0.739], ["Ga", 0.554, 0.0589, 0.2168], ["Ga", 0.4215, 0.7452, 0.8556], ["Ga", 0.7892, 0.4502, 0.0854], ["O", 0.9972, 0.671, 0.2198], ["O", 0.7365, 0.3251, 0.9918], ["O", 0.891, 0.5547, 0.6565], ["Ga", 0.1552, 0.9091, 0.3759], ["Ga", 0.4366, 0.8022, 0.1358], ["O", 0.5657, 0.206, 0.5924], ["O", 0.3679, 0.8153, 0.7225], ["O", 0.6705, 0.5804, 0.7245], ["O", 0.5262, 0.6689, 0.1792], ["O", 0.7701, 0.56, 0.2173], ["O", 0.9124, 0.7025, 0.8723], ["O", 0.923, 0.8894, 0.0486], ["O", 0.3368, 0.6076, 0.8617], ["O", 0.5051, 0.2222, 0.206], ["Al", 0.5323, 0.1353, 0.7208], ["Ga", 0.3963, 0.3285, 0.5912], ["O", 0.9188, 0.936, 0.2743], ["O", 0.1136, 0.5581, 0.8283], ["Ga", 0.9978, 0.8207, 0.9141], ["O", 0.7021, 0.5813, 0.4911], ["Al", 0.0705, 0.1715, 0.3343], ["O", 0.8588, 0.7192, 0.4006], ["Ga", 0.0904, 0.265, 0.6836], ["Al", 0.6355, 0.4333, 0.6917], ["Ga", 0.0148, 0.5738, 0.0955], ["Al", 0.8998, 0.4036, 0.6715], ["O", 0.7492, 0.7818, 0.154], ["O", 0.3836, 0.2979, 0.4373], ["O", 0.6346, 0.1733, 0.8366], ["O", 0.2587, 0.2377, 0.1649], ["O", 0.4787, 0.9075, 0.2434], ["Al", 0.6318, 0.5748, 0.8741], ["O", 0.4616, 0.297, 0.9703], ["Ga", 0.5614, 0.5122, 0.456], ["O", 0.5093, 0.0656, 0.3731], ["Ga", 0.4628, 0.9221, 0.6546], ["Ga", 0.2117, 0.3801, 0.2193], ["Ga", 0.3809, 0.5973, 0.2509]]}, "run_times": ["r²SCAN and HSE06 on the channel's crystal in our DFT code (8 atoms): 44 s on 16 vCPUs (Intel Xeon).", "melt, quench and vibrations of the glass with PET-MAD, 6 runs (125 atoms): 1,262 to 3,240 s each on 4 vCPUs (AMD EPYC, Intel Xeon).", "r²SCAN relaxation of the glass in our DFT code, 6 runs (125 atoms): 113 to 561 s each on 16 vCPUs (AMD EPYC, Intel Xeon).", "levels of the glass in our DFT code, once with HSE06 and twice with dielectric-dependent PBE0, 6 runs (125 atoms): 274 to 1,217 s each on 16 vCPUs (AMD EPYC, Intel Xeon).", "melt and quench of the insulator on the channel with PET-MAD, 10 runs (254 atoms): 747 to 1,841 s each on 16 vCPUs (AMD EPYC, Intel Xeon).", "r²SCAN relaxation of the stack in our DFT code, 10 runs (254 atoms): 224 to 431 s each on 16 vCPUs (AMD EPYC, Intel Xeon)."]}